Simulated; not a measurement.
{"formula": "KCrP2O5S2", "space_group": "C2", "property": "orbital make-up of the electronic states", "method": {"name": "r²SCAN, with Löwdin's projections of the states", "program": "our DFT code", "known_error": "In our tests on 61 crystals, our DFT code and VASP agreed within 0.05 eV on a centre and 1 point on a share nine times in ten, but another choice of orbitals often changes a share by 10 to 60% of itself, and typically moves a centre by 0.1 eV, or by 0.3 for an early metal's d and 0.7 for a metal's p."}, "notes": ["Our DFT code projects the states on free atoms' orbitals, made orthogonal by Löwdin's method, and our own script averages over energy, so counts and shares are approximate.", "A shell's centre is the mean energy of the middle 80% of its filled states, over all its element's atoms, and its marks are the means around their 10% and 90% points. Its count includes its share of the bonds, so a formally empty shell has one too.", "What a shell has below the lowest energy that is counted, as in the 2s bands of N, O and F, is left out, so its count can be short.", "Energies are from the valence-band top, and states are counted down to −12 eV, or −17 for K 3p. A shell may have gaps between its marks, so its centre is a mean and needn't be a level. Weight in a distant band can pull a mark far out, and the centre too.", "The shares of the highest filled and the lowest empty state are means over any states that are degenerate with them. Those within 0.3 eV can differ, since a flatter band nearby can outweigh that state.", "The rest of the states lies in shells that aren't named, such as most elements' outer s, or in no orbital, as between the atoms. Most metals' empty p shells aren't projected on, so their neighbours' counts and shares take in part of that weight.", "The remaining notes are on the crystal's structure and ground state.", "r²SCAN can choose the wrong magnetic order, or give one to a crystal that really has none."], "caution": "The crystal's structure or ground state is in some doubt; see the notes after the results.", "structure": {"cell": {"a": 7.349, "b": 8.786, "c": 6.448, "beta": 79.52}, "sites": [["K", "2a", 0, 0, 0], ["Cr", "2b", 0, 0.2697, 0.5], ["P", "4c", 0.1783, 0.5931, 0.5705], ["O", "2b", 0, 0.6708, 0.5], ["O", "4c", 0.1274, 0.4308, 0.6344], ["O", "4c", 0.1572, 0.112, 0.6103], ["S", "4c", 0.2518, 0.2252, 0.2005]], "relaxed_in": "r²SCAN", "starting_structure": "a calculated one from the Open Quantum Materials Database"}, "values": {"filled_shells": {"K 3p": {"electrons_per_atom": 6.0, "centre_eV": -12.18, "lower_mark_eV": -12.3, "upper_mark_eV": -12.1}, "Cr 3d": {"electrons_per_atom": 4.2, "centre_eV": -1.73, "lower_mark_eV": -5.5, "upper_mark_eV": -0.2}, "P 3p": {"electrons_per_atom": 1.2, "centre_eV": -6.03, "lower_mark_eV": -9.5, "upper_mark_eV": -3.0}, "O 2p": {"electrons_per_atom": 4.9, "centre_eV": -4.21, "lower_mark_eV": -7.6, "upper_mark_eV": -1.9}, "S 3p": {"electrons_per_atom": 4.6, "centre_eV": -1.94, "lower_mark_eV": -4.8, "upper_mark_eV": -0.7}}, "shares_within_0.3_eV_of_the_valence_band_top_percent": {"Cr 3d": 56, "S 3p": 21, "O 2p": 19, "P 3p": 1, "the rest": 3}, "shares_within_0.3_eV_of_the_conduction_band_bottom_percent": {"Cr 3d": 57, "S 3p": 26, "O 2p": 7, "P 3p": 1, "the rest": 8}, "shares_of_the_highest_filled_state_percent": {"Cr 3d": 53, "O 2p": 25, "S 3p": 19, "P 3p": 1, "the rest": 3}, "shares_of_the_lowest_empty_state_percent": {"Cr 3d": 59, "S 3p": 23, "O 2p": 7, "P 3p": 2, "the rest": 10}, "other_spins_edge_below_the_valence_band_top_eV": 0.78, "other_spins_edge_above_the_conduction_band_bottom_eV": 0.97, "top_and_bottom_have_opposite_spins": false}, "ground_state": {"method": "r²SCAN", "program": "our DFT code", "energy_above_hull_meV_per_atom": 43, "magnetic_order": "ferromagnetic", "kind_of_order_is_decided_in_this_method": false}, "notes_on_the_results": {"notes": ["The highest energy at which K 3p holds most of the states is −12.04 eV, and the next band begins 1.30 eV above that.", "The remaining notes are on the crystal's structure and ground state.", "The crystal's relaxation moved far from the starting structure.", "The magnetic order is undecided, since the lowest states are too close to rank with confidence.", "The gap depends on the order: in r²SCAN and on the same k-points, another state, with opposed spins and no net moment, has a gap that is 0.15 eV wider.", "Without a U, the gap in r²SCAN of a compound with moments on an open d shell can be several times too narrow."]}, "run_times": {"this_property": ["Our DFT code, r²SCAN single point with density of states (11 atoms, 100 k-points, 900-point k-mesh for the density of states, spin-polarised): 35 s on 16 vCPUs (AMD EPYC)."]}}